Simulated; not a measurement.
{"formula": "NaTl3(SeO4)2", "space_group": "P-3m1", "property": "refractive index and optical absorption", "method": {"name": "r²SCAN by independent particles, moved to HSE06's gap, without excitons, local fields, phonons or spin–orbit coupling", "program": "dft", "known_error": "In our tests on 54 crystals with direct gaps over 1.2 eV, it missed the refractive index measured below the gap by 3% on average, while Abbe numbers were about a quarter too high, and absorption near the edge was often only half the measured."}, "notes": ["The onsets share the error of HSE06's gap. In our tests on 56 compounds of Tl, Pb or Bi, HSE06 without spin–orbit coupling missed the measured gap by 0.5 eV on average, and was usually too wide.", "The remaining notes are on the crystal's structure and ground state.", "The gap in r²SCAN is typically 20 to 30% too narrow, by our tests.", "With spin–orbit coupling a gap in r²SCAN is usually too narrow, so it needn't be nearer the real one than the gap without."], "caution": "Some of these results are doubtful; see the notes after them.", "structure": {"cell": {"a": 5.971, "c": 7.721}, "sites": [["Na", "1a", 0, 0, 0], ["Tl", "1b", 0, 0, 0.5], ["Tl", "2d", "1/3", "2/3", 0.1763], ["Se", "2d", "1/3", "2/3", 0.727], ["O", "2d", "1/3", "2/3", 0.5152], ["O", "6i", 0.1832, 0.8168, 0.802]], "relaxed_in": "r²SCAN", "starting_structure": "a calculated one, made by putting other elements into a structure from the Materials Project or the Crystallography Open Database and relaxing it with the learned potential PET-OMat"}, "values": {"refractive_index_at_long_wavelengths": 1.93, "electronic_permittivity": 3.71, "refractive_index_at_589_nm": 1.97, "refractive_index_at_589_nm_by_polarisation": {"across c": 1.96, "along c": 2.0}, "birefringence_at_long_wavelengths": 0.041, "birefringence_at_589_nm": 0.048, "abbe_number": 27, "onset_of_direct_absorption_at_1_per_μm_eV": 4.57, "onset_above_band_gap_eV": 0.03, "onset_of_direct_absorption_at_10_per_μm_eV": 4.82, "direct_absorption_at_589_nm_per_μm": 0, "efficiency_of_an_ideal_solar_cell_0.5_μm_thick_by_direct_absorption_percent": 0.0}, "ground_state": {"method": "r²SCAN", "program": "dft", "energy_above_hull_meV_per_atom": 4, "magnetic_order": "none"}, "notes_on_the_results": {"notes": ["Every transition is moved up by 0.72 eV, which makes the least direct gap 4.57 eV, as in HSE06. The band gap in HSE06 is 4.54 eV, and without phonons nothing is absorbed between the two.", "The transition across r²SCAN's least direct gap, at L, is allowed: its Kane energy 2|p|²/m is 2.77 eV, as a mean over polarisations (1.8 across c and 4.7 along c).", "Up to 12 eV, the mean ε₂, smoothed by 0.1 eV, has peaks of 5.9 at 7.3 eV, 4.9 at 8.4 eV and 4.5 at 10.0 eV.", "Spin–orbit coupling, which is left out, narrows the least direct gap by 0.16 eV, and may move the onsets by as much."]}, "run_times": {"this_property": ["HSE06 single point with band energies (14 atoms, 36 k-points, bands at 3 k-points): 35 s on 16 vCPUs (Intel Xeon).", "r²SCAN single point with independent-particle optics (14 atoms, 100 k-points, 113 bands, k·p interpolation between the k-points): 82 s on 4 vCPUs (Intel Xeon).", "r²SCAN single point with independent-particle optics (14 atoms, 100 k-points, 1 k-point for the optics, 27 empty bands): 23 s on 4 vCPUs (Intel Xeon).", "Together these used 16 vCPU-minutes."]}}